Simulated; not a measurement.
{"formula": "Sc2FeNiC", "space_group": "P4/mmm", "property": "magnetic moments under pressure", "method": {"name": "r²SCAN, from cells of slightly less and more volume with the shape and atoms relaxed, at 0 K", "program": "dft", "known_error": "In our tests of r²SCAN on three strongly magnetic metals, the net moment's fall with pressure was within 12% of the measured one in two of them, but three times too small in YFe₂, and in 29 crystals whose d ln m/d ln V was 1 or more, another meta-GGA found no magnetic order in half, and typically differed by a factor of two in the rest."}, "notes": ["The remaining notes are on the crystal's structure and ground state.", "r²SCAN puts the magnetic metals Cr, Fe and Co too low in energy beside many of their compounds, so one that has been made can seem unstable, most of all where that element is among its competing phases.", "r²SCAN can give a metal moments that are too large, or that the real one lacks, and can choose the wrong order."], "structure": {"cell": {"a": 4.511, "c": 3.604}, "sites": [["Sc", "2e", 0, 0.5, 0.5], ["Fe", "1a", 0, 0, 0], ["Ni", "1c", 0.5, 0.5, 0], ["C", "1b", 0, 0, 0.5]], "relaxed_in": "r²SCAN", "starting_structure": "a calculated one from the Alexandria database"}, "values": {"log_moment_slope_with_log_volume": 1.73, "hydrostatic_bulk_modulus_GPa": 121}, "ground_state": {"method": "r²SCAN", "program": "dft", "energy_above_hull_meV_per_atom": 153, "magnetic_order": "antiferromagnetic"}, "notes_on_the_results": {"notes": ["With 2% less and more volume (steps of 0.02 in ln V), and the shape and atoms relaxed, in the same magnetic order, the pressure changes by +2.53 and −2.33 GPa, which is a bulk modulus of 121 GPa. Each 1% of volume changes a by 0.36% and c by 0.28%.", "The integral of the spin density's size, which is 0.65 μB per atom, changes by −3.51% when squeezed and by +3.41% when stretched, so d ln m/d ln V is 1.73."]}, "run_times": {"this_property": ["r²SCAN relaxation in a fixed cell, 5 runs (10 atoms, 640 k-points, spin-polarised, 1 step): 16 to 33 s each on 16 vCPUs (Intel Xeon), summing to 1.8 min."]}}